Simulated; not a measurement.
{"step": "SiCl2N(CH3)2* → SiClN(CH3)2* + Cl*", "face": "ZrSi₂(021)", "about": "Part of a network of reactions for the thermal atomic layer deposition of ZrSi2 on itself. The slab was cut from the crystal at rev-vdW-DF2's lattice (a = 3.698, b = 14.789, c = 3.674 Å), and is 8.9 Å thick, with its lowest 56% of atoms held and Si outermost. In rev-vdW-DF2 it had the lowest surface energy, by only 2.8%, of 36 endings of 9 low-index faces that aren't polar, each in its smallest cell, at chemical potentials midway between those of the film's equilibria with its two neighbouring solids. In rev-vdW-DF2's tests of this slab with Cl, CO and an adatom, a finer k-mesh than the energies' moved an energy of adsorption by up to 0.02 eV (1.3%), a wider cell (where the site was the same) by 0.03 eV (2.3%), and more held layers by 0.10 eV (7.1%), where the percentages are of those energies' mean size. By rev-vdW-DF2's static energies this ending would take up more Si even at the film's Si-poor limit, so a lone fragment here binds to a face that would probably be partly covered.", "method": "Plane-wave PAW DFT in our DFT code. rev-vdW-DF2 made the structures and vibrations, from starts that learned potentials proposed, and r²SCAN+rVV10, optB88-vdW and RPBE are single points on those structures. optB88-vdW is close kin to rev-vdW-DF2, so their agreement shows little, and RPBE has no dispersion, so it binds large fragments too weakly. A star marks what is adsorbed. Each fragment is alone in its cell on a clean face, where a film that grows is crowded and rough. Energies are electronic, with no zero-point energy unless they say so. The slab is Zr18Si36, with its lowest 30 atoms held, in a cell of 0.92 nm² by 27.5 Å, with a dipole correction. Its k-mesh is 2×2 shifted for structures and 3×3 for energies, which are extrapolated from a Gaussian smearing of 0.2 eV. Each energy had a search for lower electronic states. rev-vdW-DF2's also tested for a magnet, and the other methods have spin only where it found one. Wavenumbers are with the slab held still, so by the reduced mass the stretch of a bond to one of its atoms is too low, by up to about half where that atom is much the lighter. Reactants and products are each at their lowest found, and apart, from runs that aren't among those timed here. Atoms count as bonded within 1.22 times the sum of their covalent radii plus 0.1 Å, and hollows of different stacking aren't told apart.", "search": "The learned potential PET-MAD began 18 scans and 40 guesses with the bonds half made, and refined the lowest, which it also tried at 24 other places. Another learned potential climbed from 32 copies of the lowest tops. DFT tried 3 of the lowest paths, and a lower one may exist. Moves between sites and conformers are taken to be faster than the step. One calculator jumped between all these structures, which is the likely cause of any warning on its trajectory's energy.", "known_errors": ["Against 15 barriers of small molecules on Ru, Rh, Ir and NiAl, derived from measurements (three are those of functionals that match molecular beams, one of them RPBE), the mean absolute error was 0.41 eV (46% of the mean size) in rev-vdW-DF2, 0.50 (55%) in r²SCAN+rVV10, 0.35 (39%) in optB88-vdW and 0.16 (18%) in RPBE. On average rev-vdW-DF2 put the 7 from the gas 0.56 eV (77%) too low, the 5 splittings on the surface 0.29 eV (31%) too low and the 3 recombinations 0.28 eV (22%) too high. In rev-vdW-DF2, 29 differences between them of over 0.2 eV (0.87 on average) were 58% off, and 86% had the right sign. So rev-vdW-DF2 missed our pass mark (0.2 eV and 25%, with differences under 50% off and 85% right in sign). RPBE met it. Trends between faces are barely tested. No measured case had a halogen, a precursor or a large ligand, or was on Mo or a silicide.", "A random 162 steps were searched again on PET-MAD alone, about three times as hard and from another seed. In rev-vdW-DF2 its top was over 0.1 eV lower (about 14% of a typical barrier) in 24, and that much higher in 11. Only 10 of the lower ones were converged saddles that lead to the products, and those were at most 0.5 eV lower.", "As a test of the program alone, VASP made r²SCAN+rVV10 single points on the same structures for 1099 steps of smaller fragments without spin. Its barriers differed from our DFT code's by a mean 0.004 eV (0.6% of their mean size), and by at most 0.03."], "outcome": "The top is a saddle that was converged on DFT's forces, with a negative curvature along its mode. DFT relaxations from its two sides gave the structures before and after it. Those could stop at 0.05 eV/Å, so either may be a shelf and no true minimum.", "top_above_the_reactants_eV": {"rev-vdW-DF2": 0.23, "r²SCAN+rVV10": 0.42, "optB88-vdW": 0.36, "RPBE": 0.67, "range": "0.44 eV, 105% of their mean size (0.19 eV without RPBE)"}, "reaction_energy_eV": {"rev-vdW-DF2": -0.61, "r²SCAN+rVV10": -0.64, "optB88-vdW": -0.5, "RPBE": -0.39, "range": "0.25 eV, 47% of their mean size (0.14 eV without RPBE)", "signs": "agree"}, "rates": {"about": "By transition-state theory, at kT/h over the highest in free energy of the top and the two sides, with no tunnelling, diffusion or count of equivalent paths. Where two fragments meet, a constant is per site, and is to be multiplied by both coverages. The adsorbate's atoms vibrate harmonically on a rigid slab, with imaginary modes and those under 50 cm⁻¹ raised to that, which understates the entropy of what is loosely bound.", "°C": [200, 300, 400], "forward": {"rev-vdW-DF2_zero_point_change_to_the_top_eV": -0.01, "rev-vdW-DF2_prefactor_over_the_top_at_300_°C_per_s": "2.8e+11", "log10_rate_constant_per_s": {"rev-vdW-DF2": [9.1, 9.5, 9.8], "r²SCAN+rVV10": [7.1, 7.8, 8.4], "optB88-vdW": [7.7, 8.4, 8.8], "RPBE": [4.5, 5.7, 6.6], "range": [4.6, 3.8, 3.2], "range_without_RPBE": [2.0, 1.7, 1.4]}}, "backward": {"rev-vdW-DF2_zero_point_change_to_the_top_eV": -0.02, "rev-vdW-DF2_prefactor_over_the_top_at_300_°C_per_s": "3.4e+12", "log10_rate_constant_per_s": {"rev-vdW-DF2": [3.7, 5.3, 6.4], "r²SCAN+rVV10": [1.4, 3.3, 4.7], "optB88-vdW": [3.6, 5.2, 6.3], "RPBE": [1.4, 3.4, 4.8], "range": [2.3, 2.0, 1.7], "range_without_RPBE": [2.3, 2.0, 1.7]}}}, "in_rev-vdW-DF2": {"apart": {"SiCl2N(CH3)2*": "Si to 1 Si; Cl to 1 Zr", "SiClN(CH3)2*": "Si to 2 Si and 2 Zr", "Cl*": "Cl to 1 Si and 1 Zr"}, "along_the_path": {"before": {"eV_against_the_top_on_the_structures_mesh": -0.17, "parting_Si10–Cl12_Å": 2.19, "bonded": "N to 1 Si; Si to 1 Si and 1 Zr; Cl to 1 Zr"}, "top": {"eV_against_the_top_on_the_structures_mesh": 0.0, "parting_Si10–Cl12_Å": 2.61, "bonded": "N to 1 Si; Si to 1 Si and 1 Zr; Cl to 1 Si and 1 Zr"}, "after": {"eV_against_the_top_on_the_structures_mesh": -0.08, "parting_Si10–Cl12_Å": 3.42, "bonded": "N to 1 Si; Si to 1 Si and 1 Zr; Cl to 1 Si and 1 Zr"}}, "at_the_top": {"bonds_to_the_slab_Å": {"N5–Si(s)": [2.02], "Si10–Zr(s)": [2.61], "Si10–Si(s)": [2.77], "Cl12–Si(s)": [2.4], "Cl12–Zr(s)": [2.75]}, "own_bonds_Å": {"C1–N5": 1.49, "N5–C6": 1.48, "N5–Si10": 1.9, "Si10–Cl11": 2.1, "Si10–Cl12": 2.61}, "bader_charge_e": -0.91, "bader_charges_e": {"C1": 0.25, "N5": -1.48, "C6": 0.28, "Si10": 1.26, "Cl11": -0.73, "Cl12": -0.66}, "work_function_eV": {"clean": 4.95, "with_it": 4.11}, "d_band_centre_of_the_bonded_atoms_when_clean_eV": 1.31, "largest_move_of_a_slab_atom_Å": 0.37, "wavenumbers_cm-1": "83i 60 77 82 121 135 163 180 188 203 222 260 288 301 358 448 503 518 853 993 1066 1087 1138 1193 1375 1401 1416 1422 1437 1441 2918 2927 2993 3002 3010 3021", "structure_Å": "C1 0.00 0.00 2.20; H2 1.09 -0.09 2.07; H3 -0.32 0.95 1.74; H4 -0.26 0.00 3.26; N5 -0.66 -1.16 1.52; C6 -0.28 -2.40 2.23; H7 0.82 -2.45 2.30; H8 -0.64 -3.28 1.68; H9 -0.71 -2.39 3.24; Si10 -2.46 -0.64 1.21; Cl11 -3.20 -0.43 3.17; Cl12 -3.31 -3.11 1.21; Si(s) -0.30 -1.09 -0.46; Zr(s) -2.62 0.47 -1.14; Zr(s) -4.67 -2.57 -1.11; Si(s) -2.32 -4.15 -0.72"}}, "run_times": ["a search for a fragment's poses with the learned potential PET-MAD (66 atoms): 560 s on 16 vCPUs (AMD EPYC).", "a search for a step's saddles with the learned potential PET-MAD (66 atoms): 1,235 s on 16 vCPUs (Intel Xeon).", "rev-vdW-DF2 search for a saddle and its ends in our DFT code, with the learned potential PET-MAD choosing the steps (66 atoms): 370 s on 16 vCPUs (AMD EPYC).", "rev-vdW-DF2 relaxation of a slab in our DFT code (54 atoms): 18 s on 16 vCPUs (AMD EPYC).", "rev-vdW-DF2 single point on a slab in our DFT code, with a search for lower electronic states, 3 runs (54 to 66 atoms): 10 to 330 s each on 16 vCPUs (AMD EPYC, Intel Xeon).", "r²SCAN+rVV10 single point on a slab in our DFT code, with a search for lower electronic states, 2 runs (54 to 66 atoms): 101 to 227 s each on 16 vCPUs (AMD EPYC, Intel Xeon).", "optB88-vdW single point on a slab in our DFT code, with a search for lower electronic states, 2 runs (54 to 66 atoms): 31 to 75 s each on 16 vCPUs (AMD EPYC, Intel Xeon).", "RPBE single point on a slab in our DFT code, with a search for lower electronic states, 2 runs (54 to 66 atoms): 42 to 46 s each on 16 vCPUs (Intel Xeon).", "searches for saddles and their ends with a learned potential, and not DFT (66 atoms): 25 s on one shared H100.", "rev-vdW-DF2 force constants of an adsorbate by finite differences in our DFT code, 2 runs (66 atoms): 426 to 434 s each on 16 vCPUs (AMD EPYC)."]}